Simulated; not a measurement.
{"formula": "Pd3B", "space_group": "P6_322", "property": "optical response and colour of a metal", "method": {"name": "r²SCAN", "program": "dft", "known_error": "In our tests on 21 metals, its reflectance near 633 nm missed the measured one by 4 percentage points in the median, but by 19 to 28 in copper, TiN and AuAl₂, and in an earlier test by 38 in VN."}, "notes": ["The spectrum is that of independent particles, without local fields or spin–orbit coupling. The free electrons' damping isn't calculated, but taken as 0.1 eV. The transitions between bands are smeared by 0.1 eV, and their lifetimes, which would smooth peaks and dips, are left out.", "A reflectance is a flat surface's at normal incidence, and the colour is that of its mirror reflection in daylight. They and ε are means over polarisations. The film is free-standing and has that mean ε, and the sunlight is AM1.5G. The sphere is far smaller than the wavelength, and a value for a range is a mean over photon energy.", "The lowest plasmon is taken as the first energy at which ε₁ rises through zero with an ε₂ under 2, or under 5 if that zero is sharp. The strongest peak of energy loss can lie far higher. Over 8 eV ε₁ often grazes zero, so the plasmon can be many eV wide, and another zero could have counted. Its energy hasn't been tested against measurement."], "values": {"unscreened_plasma_energy_of_free_electrons_eV": 5.33, "least_unscreened_plasma_energy_over_polarisations_eV": 5.07, "polarisation_of_plasmon_and_onset": "along c", "lowest_plasmon_eV": 21.91, "interband_onset_eV": null, "reflectance_percent": {"450 nm": 51, "550 nm": 57, "633 nm": 60, "650 nm": 61}, "permittivity_at_633_nm": {"ε1": -7.0, "ε2": 17}, "interband_ε2": {"0.5 eV": 54, "0.75 eV": 36, "1 eV": 27, "1.25 eV": 29, "1.5 eV": 22, "2 eV": 16, "3 eV": 9.6, "5 eV": 6.7}, "plasmonic_quality_−ε1/ε2_at_633_nm": 0.41, "colour_CIELAB": {"L*": 80, "a*": 0, "b*": 6, "C*": 6}, "sunlight_absorbed_by_an_opaque_piece_percent": 37, "daylight_through_a_10_nm_film_percent": 29, "width_of_hyperbolic_range_eV": 0.0, "absorption_of_a_small_sphere_in_water_um2_per_um3": {"400 to 700 nm": 21, "700 to 1350 nm": 5.2}, "mean_interband_ε2_from_800_to_2500_nm": 32}, "structure": {"cell": {"a": 5.043, "c": 4.821}, "sites": [["Pd", "6g", 0.3221, 0, 0], ["B", "2c", "1/3", "2/3", 0.25]], "relaxed_in": "r²SCAN", "starting_structure": "a calculated one from the Alexandria database"}, "ground_state": {"method": "r²SCAN", "program": "dft", "energy_above_hull_meV_per_atom": 14, "magnetic_order": "none"}, "notes_on_the_results": {"notes": ["The free electrons' plasma energy is 5.33 eV (5.1 across c and 5.8 along c). The plasmon is given for light polarised along c, where the crystal conducts best. That polarisation's ε₁ first rises through zero at 4.79 eV, but with an ε₂ of 4.8 that is too damped to count as a plasmon. With such a loss a zero counts only if its width is under a fifth of its energy, and this one's width is 1.56 eV. The lowest zero that is sharp, or has little loss, is the plasmon at 21.91 eV.", "For light polarised along c, the ε₂ of the transitions between bands is already over 1 at 0.3 eV, the lowest energy that is looked at, so no onset is given. A clear window, in which it stays under 1 just above the plasmon, is looked for only where the plasmon lies under 5 eV.", "The absorption of a small sphere of it in water has no strong, clear peak between 0.5 and 5 eV, but rises to 57 μm² per μm³ by 5 eV. The sphere's plasmon needs ε₁ near −3.5 and a small ε₂.", "From 6.74 eV to 7.76 eV, ε₁ is negative for one polarisation and positive for another, and that is the widest of several such stretches. But to count as hyperbolic it has to be larger in size than ε₂ in both, and no such range is 0.05 eV wide. Within that stretch it comes nearest at 7.28 eV, where ε is −0.92 + 4.3i across c and 0.62 + 4.4i along c.", "The remaining notes are on the crystal's structure and ground state.", "The crystal lies 14 meV per atom above another structure of this formula, a measured one (COD 1511295) in space group Pnma."]}, "run_times": {"this_property": ["r²SCAN single point with independent-particle optics (8 atoms, 9×9×9 k-mesh, 64 empty bands): 39 min on 4 vCPUs (AMD EPYC)."]}}